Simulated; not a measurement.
{"formula": "HfO2", "space_group": "Pbca", "property": "Seebeck coefficient against doping and temperature", "of": {"carriers": "electrons"}, "method": {"name": "Boltzmann equation at a constant relaxation time, on r²SCAN's bands with spin–orbit coupling", "program": "The DFT code and BoltzTraP2 26.3.1", "known_error": "In our only tests with gaps over 1 eV in r²SCAN, on three oxides and TiCoSb, whose gaps reach 2.2 eV, it fell short of all 14 measured coefficients, typically by a third. Our checks add no k-points between the lines that a note describes, so a value can occasionally be off by several times what they show, above all where many bands cross near an edge, as in a supercell."}, "notes": ["Each mass is that of one parabolic band with as many electrons and the same conductivity or Seebeck coefficient.", "The values without an axis are for grains of all orientations side by side.", "While one sign of carrier conducts, the coefficient depends on how the relaxation time changes with energy, and not on its length. The second set of values has scattering in proportion to the density of states, which in doped crystals missed measurements by more, nearly always falling short, and sometimes had the wrong sign.", "The highest power factor is sought among the dopings of 10¹⁷ to 10²¹ per cm³ that give the coefficient the carriers' own sign, and leave the Fermi level within 0.5 eV of the gap.", "Doping only moves the Fermi level in the static crystal's bands, which is crude at 10²¹ per cm³. Phonon drag and polarons are left out, and whether the crystal can be so doped or so heated isn't calculated.", "The remaining notes are on the crystal's structure and ground state.", "A crystal with this formula and space group has been made, but this one began from another, predicted structure, and needn't have the same arrangement of atoms.", "The gap in r²SCAN is typically 20 to 30% too narrow, by our tests."], "values": {"net_doping_per_cm3": [1e+18, 1e+19, 1e+20, 1e+21], "seebeck_coefficient_microvolt_per_K": {"300 K": [-553, -357, -174, -63], "600 K": [-660, -462, -270, -116], "900 K": [-726, -527, -332, -156]}, "seebeck_coefficient_with_scattering_by_density_of_states_microvolt_per_K": {"300 K": [-496, -300, -119, -11], "600 K": [-586, -388, -196, -42], "900 K": [-645, -447, -252, -77]}, "seebeck_coefficient_by_axis_microvolt_per_K": {"a": {"300 K": [-548, -351, -167, -51], "600 K": [-647, -449, -256, -101], "900 K": [-711, -512, -317, -143]}, "b": {"300 K": [-548, -351, -168, -69], "600 K": [-660, -462, -272, -130], "900 K": [-737, -539, -345, -176]}, "c": {"300 K": [null, null, -180, -67], "600 K": [-667, -469, -277, null], "900 K": [-729, -530, -335, -155]}}, "conductivity_over_relaxation_time_1e18_per_ohm_m_s": {"300 K": [0.017, 0.17, 1.6, 12], "600 K": [0.014, 0.14, 1.4, 11], "900 K": [0.011, 0.11, 1.1, 9.2]}, "conductivity_over_relaxation_time_by_axis_1e18_per_ohm_m_s": {"a": {"300 K": [0.016, 0.16, 1.5, 9.8], "600 K": [0.012, 0.12, 1.2, 8.5], "900 K": [0.0092, 0.092, 0.89, 6.9]}, "b": {"300 K": [0.01, 0.1, 0.96, 6.6], "600 K": [0.0082, 0.082, 0.79, 6.4], "900 K": [0.0067, 0.067, 0.66, 5.7]}, "c": {"300 K": [null, null, 2.5, 21], "600 K": [0.022, 0.22, 2.2, 18], "900 K": [0.018, 0.18, 1.8, 15]}}, "fermi_level_above_the_conduction_band_bottom_eV": {"300 K": [-0.1, -0.04, 0.03, 0.18], "600 K": [-0.27, -0.15, -0.02, 0.15], "900 K": [-0.46, -0.29, -0.1, 0.11]}, "conductivity_mass_in_electron_masses": {"300 K": [1.6, 1.6, 1.7, 2.3], "600 K": [2.0, 2.0, 2.0, 2.5], "900 K": [2.5, 2.5, 2.5, 3.1]}, "seebeck_mass_in_electron_masses": {"300 K": [1.6, 1.6, 1.6, 2.2], "600 K": [1.8, 1.8, 1.9, 2.2], "900 K": [2.0, 2.0, 2.0, 2.2]}, "highest_power_factor_over_relaxation_time_1e10_W_per_m_K2_s": {"300 K": 5.2, "600 K": 15, "900 K": 23}, "doping_at_that_power_factor_per_cm3": {"300 K": 2e+20, "600 K": 7e+20, "900 K": 9e+20}, "seebeck_coefficient_at_that_power_factor_microvolt_per_K": {"300 K": -131, "600 K": -134, "900 K": -162}, "gap_of_these_bands_eV": 4.55}, "structure": {"cell": {"a": 5.162, "b": 5.293, "c": 10.143}, "sites": [["Hf", "8c", 0.041, 0.1575, 0.138], ["O", "8c", 0.1716, 0.6642, 0.5329], ["O", "8c", 0.2471, 0.5878, 0.7761]], "relaxed_in": "r²SCAN", "starting_structure": "a calculated one from the Materials Project"}, "ground_state": {"method": "r²SCAN", "program": "dft", "energy_above_hull_meV_per_atom": 10, "magnetic_order": "none"}, "notes_on_the_results": {"notes": ["The bands have a gap of 4.55 eV, against a gap of 4.56 eV without spin–orbit coupling.", "Within 0.3 eV of their bottom, the conduction bands have minima at Γ (one valley).", "The sums count the calculated bands' states within 1.2 eV of the band edges, with BoltzTraP2's limit on the Fermi function's argument (fd._FD_XMAX) set to 60. For the second set, our script finds the mean squared velocity at each energy in bins of 0.005 meV, on up to eight randomly shifted k-meshes.", "BoltzTraP2 interpolated the bands from 282 k-points that symmetry leaves distinct, and misses further points near the edges by about 1 meV. The crystal's lattice planes lie up to 10.1 Å apart, so each k-point near a band edge was put on a line of 12 across the zone, at right angles to those planes. As a check, the sums were repeated with lines of half as many, and with a Fourier series that is smoother from one line to the next, each time with other random shifts. That changes the given tables of Seebeck coefficients and conductivities by 5% or less, with a coefficient's size taken as at least 86 μV/K and at most 500. Any that it changes by over 5%, or doesn't give, is null, as is an axis's coefficient wherever its conductivity is. So is any mass or power factor that rests on one, or itself changes by over 10%, or whose best doping isn't settled.", "The remaining notes are on the crystal's structure and ground state.", "The crystal lies 10 meV per atom above another structure of this formula, a measured one (COD 1528988) in space group P2_1/c."]}, "run_times": {"this_property": ["r²SCAN+SOC single point with band energies, 3 runs (24 atoms, 36 k-points): from 32 s (bands at 14 k-points) to 70 s (bands at 36 k-points) on 16 vCPUs, summing to 2.4 min.", "r²SCAN+SOC single point with band energies, 2 runs (24 atoms, 36 k-points, bands at 98 k-points): 2.9 to 3.5 min each on 16 vCPUs (Intel Xeon).", "BoltzTraP2, band interpolation and Boltzmann transport, 3 runs (24 atoms, 19 bands): from 25 s (282 irreducible k-points) to 44 s (183 irreducible k-points) on 4 vCPUs (AMD EPYC), summing to 1.7 min.", "BoltzTraP2, band interpolation and search for valleys (24 atoms, 19 bands, 92 irreducible k-points): 2 s on 4 vCPUs (AMD EPYC).", "Together these used 2.4 vCPU-hours."]}}